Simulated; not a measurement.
{"material": "amorphous Zr₀.₉P₀.₁O₂.₀₅ on Si", "family": "amorphous insulators on silicon, germanium and other cubic channels", "design": {"channel": "Si", "host": "Zr", "guest": "P", "share": 0.1, "nitrogen": 0}, "what": "band alignment of amorphous Zr₀.₉P₀.₁O₂.₀₅ and Si(001), as the mean of 10 stacks", "method": "A stack is periodic, with two abrupt interfaces on Si(001), and has no native oxide, interlayer, hydrogen or fixed charge. The insulator has just enough extra anions to take the electrons of the faces' cut bonds. The insulator was melted and quenched between the faces by the learned potential PET-MAD, with every mass set to 25 u, under restraints that keep the channel whole, its back bonds free of anions, the anions apart and the film unpolarised. Then r²SCAN relaxed it for up to about eight steps at one k-point, with the channel's inner planes held, and lined up the two sides by the potentials at their atoms. The insulator's edges are medians over 6 cells of the glass alone, which PET-MAD quenched and r²SCAN relaxed. They are from PBE0 with 1/ε∞ of exact exchange, in one snapshot of PET-MAD's zero-point and 300 K vibrations. The channel's edges are HSE06's at r²SCAN's lattice, with the valence edge raised as spin–orbit coupling raises r²SCAN's. The code is our DFT code, but for the channel's lattice and spin–orbit shift and the glass's ε∞, which are VASP's. The optical permittivity is from r²SCAN in VASP.", "check_against_measurements": {"summary": "This method failed its check, against internal photoemission from one group on 12 channels and photoemission from seven groups on silicon. Between channels, a change in the insulator's conduction edge over the channel's valence edge was 0.68 eV off (root mean square), where 0.5 was allowed and predicting no change gives 0.70. A change of insulator was 0.69 eV off for electrons, against 0.64, and 0.87 for holes, against 0.92. Without silica, both were about twice as far off as predicting no change. Against internal photoemission, the conduction edges of insulators other than silica lay 0.5 eV too low on silicon, on average, and 0.5 eV too high on germanium. Barriers for holes were 0.7 eV too high on average, and Al₂O₃'s and HfO₂'s on silicon 0.9 to 2.3 eV too high. Nine of the alloy channels weren't compared, SiGe among them. The channel's gap, which the barrier for electrons subtracts, is unchecked, as are the density, the permittivity and the bonds.", "properties": {}}, "caveats": ["The potential feels no long-range field, and it sets where the ions near the interface end up, and so the interface's dipole. Melting eight pairs again in r²SCAN moved their mean barriers by up to 0.7 eV, and the standard errors leave that out.", "A stack has a gap if r²SCAN gives it over 0.3 eV at its one k-point. The others are averaged in, and the mean is unsound if they are the majority.", "By our own rule, a cell is partly crystallised if its cations' strongest Bragg peak is over half a perfect crystal's. Glassy ones have 0.15 to 0.4 of it, and some lie between.", "The hybrid's gaps of these glasses can miss those of real films by about 2 eV either way. Silica's is 9.9 eV against a measured 8.9 (Afanas'ev and Stesmans, 2000)."], "why_null": "On silicon, melts by this potential put the conduction edges of Al₂O₃, AlN and ZrO₂ 0.9 to 1.7 eV below those from internal photoemission, so such melts' barriers are left null where the cations are mostly Al or mostly Zr.", "against_photoemission": "This very pair wasn't compared. In the check's ZrO₂ on Si, the insulator's conduction edge over the channel's valence edge is 0.57 eV below the median of 3 series of measurements (whose values span 1.0 eV), and the barrier for holes is 0.30 eV above the median of 3 series of measurements (whose values span 0.6 eV). This design may miss by another amount.", "percent_of_stacks_with_a_gap": 90.0, "channel_gap_ev": 1.117, "values": {"electron_barrier_ev": null, "hole_barrier_ev": null, "insulator_gap_ev": 5.795, "density_g_cm3": 4.773, "optical_permittivity": 4.103}, "standard_errors_of_sampling": {"electron_barrier_ev": null, "hole_barrier_ev": null, "insulator_gap_ev": 0.059, "density_g_cm3": 0.04, "optical_permittivity": 0.013}, "standard_deviation_between_stacks_ev": 0.373, "with_the_glass_edges_from": {"r2scan": {"electron_barrier_ev": null, "hole_barrier_ev": null}, "hse06": {"electron_barrier_ev": null, "hole_barrier_ev": null}, "dielectric_dependent_pbe0_at_rest": {"electron_barrier_ev": null, "hole_barrier_ev": null}}, "partly_crystallised_but_counted_with_the_rest": {"stacks": "0 of 10", "cells_of_the_glass": "0 of 6"}, "definitions": "The barrier for holes is the channel's valence edge less the insulator's, and that for electrons is the insulator's conduction edge less the channel's. By our own rule, the glass's valence edge passes over one filled level for every 20 anions, which in oxides usually puts it 0.2 to 0.7 eV under the highest, and with nitrogen can put it further. Its conduction edge passes over up to as many empty levels that are spread over fewer than ten atoms.", "run_times": ["r²SCAN and HSE06 on the channel's crystal in our DFT code (8 atoms): 26 s on 16 vCPUs (Intel Xeon).", "melt, quench and vibrations of the glass with PET-MAD, 6 runs (107 atoms): 3,050 to 3,135 s each on 4 vCPUs (AMD EPYC).", "r²SCAN relaxation of the glass in our DFT code, 6 runs (107 atoms): 244 to 1,217 s each on 16 vCPUs (AMD EPYC, Intel Xeon).", "levels of the glass in our DFT code, once with HSE06 and twice with dielectric-dependent PBE0, 6 runs (107 atoms): 232 to 484 s each on 16 vCPUs (AMD EPYC, Intel Xeon).", "melt and quench of the insulator on the channel with PET-MAD, 10 runs (217 atoms): 578 to 1,418 s each on 16 vCPUs (AMD EPYC, Intel Xeon).", "r²SCAN relaxation of the stack in our DFT code, 10 runs (217 atoms): 130 to 360 s each on 16 vCPUs (AMD EPYC, Intel Xeon)."]}